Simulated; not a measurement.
{"formula": "Pt2IrO6", "space_group": "C2/m", "property": "one free layer's structure and bands, and the energy to peel it off the crystal", "method": {"name": "r²SCAN+rVV10, with HSE06 for the gap that is marked so", "program": "The DFT code, and the DFT code for the layer's spin–orbit coupling, in r²SCAN's locally collinear form", "known_error": "Layers with moments or a Hubbard U are all but untested against measurement, and in our tests of r²SCAN+rVV10 on others its exfoliation energies lay within the wide scatter of measurements for three crystals and 35% under the one measurement for a fourth, the gaps of 11 monolayers were on average a fifth narrower than tunnelling spectra give on a substrate (which itself narrows them), and the ionisation energies of three dichalcogenides were within 0.15 eV of the usual values on a substrate, so that with the narrow gaps their affinities came out 0.4 to 0.6 eV too large, while wide-gap BN's ionisation energy was 1.5 eV too small. Those tests were all without HSE06."}, "notes": ["The gap is called direct or indirect in the zone of the layer's magnetic cell.", "Here k is in the reciprocal vectors of the layer's cell.", "The layer's other figures leave out spin–orbit coupling.", "The free layer keeps the order of spins that it has within the crystal, and no other was tried.", "The shortest contact between the crystal's layers is O–O.", "The layer was relaxed with about 14 Å of vacuum between its images, keeping its symmetry, and wasn't tested for distortions or unstable vibrations. Its cell is converged to about 0.3% by its stress, with any steps made between relaxations in fixed cells.", "The space group and the ground state are the bulk crystal's, as are the sizes of the errors in the later notes, though their warnings about the method hold for the layer too.", "The remaining notes are on the crystal's structure and ground state.", "Without a U, the gap in r²SCAN+rVV10 of a compound with moments on an open d shell can be several times too narrow.", "The magnetic orders were compared without spin–orbit coupling, which is strong on Ir, and can change which is lowest.", "r²SCAN+rVV10 can choose the wrong magnetic order, or give one to a crystal that really has none."], "caution": "Some of these results are doubtful; see the notes after them.", "values": {"exfoliation_energy_meV_per_Å2": 27.8, "exfoliation_energy_meV_per_atom": 78, "exfoliation_energy_from_a_better_stacking_meV_per_Å2": 28.9, "layer_band_gap_eV": 0.5, "layer_gap_is_direct": null, "layer_least_direct_gap_eV": 0.52, "layer_least_direct_gap_at": "Γ", "layer_band_gap_hse06_eV": 1.69, "layer_band_gap_with_spin_orbit_eV": 0.59, "layer_ionisation_energy_eV": 6.99, "layer_electron_affinity_eV": 6.49, "layer_magnetic_order": "antiferromagnetic", "layer_thickness_between_outermost_nuclei_Å": 1.9, "layer_strain_when_freed_percent": {"least": -0.5, "greatest": -0.4}, "layer_spacing_in_the_crystal_Å": 4.15, "shortest_contact_between_layers_Å": 2.91}, "structure": {"free_layer": {"layer_group_in_its_standard_setting": "c2/m11", "cell": {"a": 6.209, "b": 8.238, "gamma": 100.87}, "columns": ["element", "x", "y", "height_Å", "moment_within_its_sphere_μB"], "atoms": [["Pt", 0.3334, 0.3337, -0.001, 0.0], ["Pt", 0.8334, 0.3337, -0.001, 0.0], ["Pt", 0.1666, 0.6663, 0.001, 0.0], ["Pt", 0.6666, 0.6663, 0.001, 0.0], ["Ir", 0.0, 0.0, 0.0, -0.36], ["Ir", 0.5, 0.0, 0.0, 0.36], ["O", 0.1111, 0.4445, -0.949, 0.0], ["O", 0.6111, 0.4445, -0.949, 0.0], ["O", 0.4445, 0.7779, -0.931, 0.02], ["O", 0.9445, 0.7779, -0.931, -0.02], ["O", 0.2778, 0.1111, -0.907, 0.0], ["O", 0.7778, 0.1111, -0.907, 0.0], ["O", 0.2222, 0.8889, 0.907, 0.0], ["O", 0.7222, 0.8889, 0.907, 0.0], ["O", 0.0555, 0.2221, 0.931, -0.02], ["O", 0.5555, 0.2221, 0.931, 0.02], ["O", 0.3889, 0.5555, 0.949, 0.0], ["O", 0.8889, 0.5555, 0.949, 0.0]], "relaxed_in": "r²SCAN+rVV10"}, "bulk_crystal": {"cell": {"a": 12.283, "b": 3.119, "c": 5.494, "beta": 91.63}, "sites": [["Pt", "4i", 0.3332, 0, 0.6662], ["Ir", "2a", 0, 0, 0], ["O", "4i", 0.1602, 0, 0.0993], ["O", "4i", 0.1722, 0, 0.5703], ["O", "4i", 0.492, 0, 0.7689]], "relaxed_in": "r²SCAN+rVV10", "starting_structure": "a calculated one from the Alexandria database"}}, "ground_state": {"method": "r²SCAN+rVV10", "program": "dft", "energy_above_hull_meV_per_atom": 161, "magnetic_order": "antiferromagnetic"}, "notes_on_the_results": {"notes": ["By an estimate from runs of rigid layers, the crystal would gain 1.1 meV/Å² by sliding its layers to another stacking.", "The layer's gap comes out indirect, with its valence top at k = (0.5, 0) and its conduction bottom at Γ, but by under 0.1 eV, too little for the method to settle.", "In HSE06, by the DFT code, at the same positions and without spin–orbit coupling, the layer's gap is 1.69 eV. The crystal's gap in HSE06 is 1.68 eV.", "In the DFT code's r²SCAN+rVV10, the layer's gap is 0.59 eV with spin–orbit coupling and 0.51 eV without. The run with the coupling was started with the spins along the layer's normal.", "The spins' common axis was held where it started, and another may be lower in energy.", "With spin–orbit coupling, Ir's spin density can point many ways within each atom, and r²SCAN has no unique form for that. The run with it takes the locally collinear form, which follows the spin's direction at each point. The gap and Ir's spin can depend strongly on that choice, and on the code. The projected form, which is the DFT code's default and takes only the spin along one axis, tends to give narrower gaps, and the multicollinear form wider ones. None is known to be the most accurate.", "The crystal's gap with spin–orbit coupling isn't given, since this calculation's run of it took the projected form.", "The cell given is the layer's magnetic one, with 2 times the area of its chemical cell."]}, "run_times": {"this_property": ["r²SCAN+rVV10 single point, 10 runs (18 atoms, spin-polarised): from 9 s (20 k-points, cell with vacuum) to 21 s (180 k-points) on 16 vCPUs (AMD EPYC), summing to 2.6 min.", "r²SCAN+rVV10 relaxation in a fixed cell, 5 runs (18 atoms, 20 k-points, spin-polarised, cell with vacuum): from 13 s (4 steps) to 18 s (5 steps) on 16 vCPUs (AMD EPYC), summing to 84 s.", "r²SCAN+rVV10 single point with band energies, 4 runs (18 atoms, 20 k-points, spin-polarised, cell with vacuum): from 32 s (bands at 108 k-points) to 38 s (bands at 62 k-points) on 16 vCPUs (AMD EPYC), summing to 2.3 min.", "HSE06 single point with band energies (18 atoms, 12 k-points, bands at 4 k-points, spin-polarised, cell with vacuum): 35 s on 32 vCPUs (AMD EPYC).", "HSE06 single point with band energies (18 atoms, 48 k-points, bands at 5 k-points, spin-polarised): 62 s on 16 vCPUs (AMD EPYC).", "r²SCAN+rVV10 single point with band energies (18 atoms, 18 k-points, bands at 14 k-points, spin-polarised, cell with vacuum): 34 s on 16 vCPUs (Intel Xeon).", "r²SCAN+rVV10+SOC single point with band energies (18 atoms, 18 k-points, bands at 14 k-points, with a search for the band edges over many further k-points, cell with vacuum): 1.9 min on 16 vCPUs (Intel Xeon).", "Together these used 2.9 vCPU-hours."]}}